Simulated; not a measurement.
{"material": "amorphous Zr₅₁Si₂₃B₁₄Ni₁₂", "family": "amorphous metals", "design": {"base": "Zr", "second": "Si", "second_percent": 23, "third": "Ni", "third_percent": 12, "fourth": "B", "fourth_percent": 14}, "nominal_atomic_percent": {"B": 14.0, "Ni": 12.0, "Si": 23.0, "Zr": 51.0}, "method": "The learned potential PET-MAD-S 1.6 cooled 6 melts of about 100 atoms (starting temperature 3600 to 4100 K) at 98 to 110 K/ps, with its pressure corrected to DFT's, to 45% of their starting temperature, and then to 300 K in a few ps. r²SCAN then relaxed each glass's atoms and volume at 0 K. So fast a quench leaves more disorder than a real glass has, and the composition may really crystallise or unmix. VASP then calculated the cells in r²SCAN at one k-point, without spin. A cell counts as relaxed if no force is over 0.15 eV/Å. A learned potential proposes how the ions follow a strain, and directions in which it slides are pinned. That can leave one cell's modulus a fifth too high. The moduli are Voigt's averages, an upper bound. Neighbours are counted within the mean of their solid-angle shells (but within 0.4 Å of the sum of their covalent radii for a pair of B or P with B, Si, P or Ge), and their means are over the atoms. The mean bond length averages each kind of bond's median. In the list of neighbours alone, the pairs of Zr with any metal are instead counted up to the first minimum in each pair's radial distribution function, pooled over our metallic glasses: 3.74 Å for Ni–Zr and 4.18 Å for Zr–Zr. Those minima are broad, and cutoffs that were 0.1 Å shorter would lower the count around Zr by 2%. The longest of those pairs needn't touch. The solid-angle shells leave out a large atom's furthest neighbours, so the mean coordination number is under this list's average of 12.7, and the mean bond length is shorter than it would be over this list's pairs. Counts up to those minima weren't in the check against measurements. The formation energy is from the elements' crystals and molecules, whose runs had their own cutoff and k-meshes, with no correction.", "check_against_measurements": {"summary": "Against measurements on amorphous metals, this method's mean error, and its root-mean-square error in a change, were: density 3% high and 9% (31 cases); Young's modulus 9% low and 17% (58 cases, and 2 with no value). Over amorphous materials of all sorts, they were 1% high and 2% for 50 bond lengths, and 1% high and 13% for 53 coordination numbers. No formation energy or thermal conductivity was compared. Magnetisations were compared almost only for alloys rich in Fe, Co and Ni. The spins start parallel, so a dilute alloy can keep a moment here and really be no ferromagnet, as Co₄₅Y₅₅ did, with 0.12 T.", "properties": {"density": {"bar": "missed, with an error in a change of 9%, against a bar of 5.5% and 80% for predicting no change", "least_change_taken_as_resolved": "10%"}, "Young's modulus": {"bar": "missed, with an error in a change of 17% (20% among films), against a bar of 11% and 81% for predicting no change", "least_change_taken_as_resolved": "22%"}}}, "caution": "Some of these results are doubtful; see the notes after them.", "density_g_per_cm3": {"mean": 6.017, "standard_error": 0.009, "cells": 6}, "youngs_modulus_gpa": null, "mean_coordination": {"mean": 11.367, "standard_error": 0.042, "cells": 6}, "mean_bond_length_angstrom": {"mean": 2.877, "standard_error": 0.003, "cells": 6}, "formation_energy_ev_per_atom": {"mean": -0.516, "standard_error": 0.004, "cells": 6}, "reuss_lower_bound_on_youngs_modulus_gpa": null, "neighbours": {"B": {"B": {"number": 0.81, "median_distance_angstrom": 1.732}, "Ni": {"number": 0.786, "median_distance_angstrom": 2.15}, "Si": {"number": 0.476, "median_distance_angstrom": 2.115}, "Zr": {"number": 5.881, "median_distance_angstrom": 2.541}}, "Ni": {"B": {"number": 0.917, "median_distance_angstrom": 2.15}, "Ni": {"number": 0.806, "median_distance_angstrom": 2.694}, "Si": {"number": 2.236, "median_distance_angstrom": 2.353}, "Zr": {"number": 6.806, "median_distance_angstrom": 2.872}}, "Si": {"B": {"number": 0.29, "median_distance_angstrom": 2.115}, "Ni": {"number": 1.167, "median_distance_angstrom": 2.353}, "Si": {"number": 0.986, "median_distance_angstrom": 2.741}, "Zr": {"number": 7.37, "median_distance_angstrom": 2.841}}, "Zr": {"B": {"number": 1.614, "median_distance_angstrom": 2.541}, "Ni": {"number": 1.601, "median_distance_angstrom": 2.872}, "Si": {"number": 3.324, "median_distance_angstrom": 2.841}, "Zr": {"number": 9.255, "median_distance_angstrom": 3.384}}}, "notes_on_the_results": {"why_null": "Values of youngs_modulus_gpa and reuss_lower_bound_on_youngs_modulus_gpa that aren't known to be sound are left out.", "remarks": ["For Si–Si, over half of the pairs counted lie more than 0.4 Å beyond the sum of their covalent radii, so the figures may take in near contacts as well as bonds."]}, "run_times": ["melt and quench on the learned potential PET-MAD-S 1.6 (with VASP's single points, to correct its pressure), 6 runs (100 atoms): 6,742 to 9,823 s each on 4 vCPUs (AMD EPYC).", "r²SCAN relaxation in VASP, 6 runs (100 atoms): 1,835 to 4,175 s each on 16 vCPUs (AMD EPYC, Intel Xeon).", "r²SCAN elastic constants in VASP, 6 runs (100 atoms): 1,702 to 2,389 s each on 16 vCPUs (AMD EPYC, Intel Xeon)."]}